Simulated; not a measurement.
{"formula": "Ni2PdPt", "space_group": "P4/mmm", "property": "Bader charges", "method": {"name": "r²SCAN, with Bader's analysis of the density", "program": "our DFT code", "known_error": "In our tests on over 100 crystals, our DFT code's and VASP's mean charges of an element differed by 0.01 e in the median, and by about 0.3 e at most, in perchlorates, where our DFT code's match a calculation with all the electrons."}, "notes": ["A Bader charge is not an oxidation state: in a salt it's usually smaller, and in an alloy it also counts how the atoms share the space.", "Our own script averages the atoms' charges, and gives any maximum of the density on a bond between two like atoms of a non-metal or metalloid to those atoms.", "Electrons between the atoms, as in an electride, count as an atom's unless the density has a maximum there.", "The values leave out spin–orbit coupling.", "The remaining notes are on the crystal's structure and ground state.", "r²SCAN can give a metal moments that are too large, or that the real one lacks, and can choose the wrong order."], "values": {"mean_charges_e": {"Ni": 0.36, "Pd": -0.17, "Pt": -0.54}, "mean_basin_volumes_Å3": {"Ni": 10.3, "Pd": 14.4, "Pt": 17.0}}, "structure": {"cell": {"a": 3.826, "c": 3.553}, "sites": [["Ni", "2e", 0, 0.5, 0.5], ["Pd", "1a", 0, 0, 0], ["Pt", "1c", 0.5, 0.5, 0]], "relaxed_in": "r²SCAN", "starting_structure": "a calculated one from the Alexandria database"}, "ground_state": {"method": "r²SCAN", "program": "our DFT code", "energy_above_hull_meV_per_atom": 31, "magnetic_order": "ferromagnetic"}, "run_times": {"this_property": ["Our DFT code, r²SCAN single point with Bader charges (4 atoms, 4,056 k-points, spin-polarised): 49 s on 4 vCPUs (AMD EPYC)."]}}